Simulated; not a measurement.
{"material": "amorphous SiO₂/largely crystalline HfO₂ with an oxide layer of 50% Na and 50% Nb", "family": "dipole layers between amorphous silica and largely crystalline hafnia", "design": {"dopant": "Na", "codopant": "Nb", "share": 50}, "added_cations_1e14_per_cm2": {"Na": 3.63, "Nb": 3.63}, "method": "Learned potentials made this structure. NEP89 quenched the two films, and PET-MAD relaxed them, and then, with every mass set to 25 u, melted the middle of the stack at 5000 K, held it at 3200 K for 4.5 ps, cooled it to 1400 K in 9 ps and then to 100 K, and relaxed it. r²SCAN at 500 eV (PAW, Γ point, dipole correction) then relaxed it for up to 12 steps, towards 0.12 eV/Å. Atoms tagged 0 stayed where the potentials put them, and those tagged 2 moved as one body. The undoped stacks' and crystalline oxides' values were calculated beforehand in the DFT code, with the same PAW files. A threshold shift is the vacuum step of a blank, which is the same stack with a layer of HfO₂, less this stack's.", "check_against_measurements": "This method missed its check: for six elements, differences between mean shifts were 0.32 V off, where 0.25 was allowed and predicting no change gives 0.44. That supports a large change's direction, and not its size. The other quantities are unchecked. No measured shift was compared for Na. No measured shift was compared for Nb.", "limits": "There is no silicon channel, gate metal or fixed charge, and the layer was put at the interface by hand. The potentials have no explicit long-range electrostatics. PET-MAD's energies favour large dipoles more than r²SCAN's do, so it probably exaggerates differences between layers. The slab's free faces can set its gap. The melt's height is fixed by an assumed volume for each oxide, which the added thickness mostly repeats.", "note": "This is one small glass. Its step scatters from glass to glass by 0.6 to 1.2 V, depending on the layer, so only the mean of many is a prediction. A state's shares are as the DFT code divides it among the atoms, and another division would give other shares.", "zero_of_the_shifts": "The blank only adds HfO₂ to HfO₂, which should shift nothing, yet its vacuum step lies 0.26 ± 0.05 V from that of the stack with no layer, for an unknown cause. So the zero of these shifts is unsure by about that much, and those from the blank were mostly more negative than the measured ones.", "threshold_shift_of_all_cells_V": {"mean": -1.181, "standard_error": 0.086, "cells": 126, "mean_from_the_stack_with_no_layer": -0.92}, "r2SCAN": {"vacuum_step_hafnia_less_silica_eV": 1.343, "slab_gap_eV": 2.591, "highest_filled_state_shares": {"O": 0.94, "Si": 0.0, "Hf": 0.02, "Nb": 0.02, "Na": 0.01}, "lowest_empty_state_shares": {"O": 0.69, "Si": 0.26, "Hf": 0.0, "Nb": 0.0, "Na": 0.05}, "threshold_shift_V": -3.204, "largest_force_left_eV_per_angstrom": 0.078, "dopants": {"Na": {"effective_coordination_number": 4.36, "oxygen_bond_angstrom": 2.412, "share_of_its_oxygens_on_Si": 0.37, "share_of_its_oxygens_on_Hf": 0.47}, "Nb": {"effective_coordination_number": 4.37, "oxygen_bond_angstrom": 1.915, "share_of_its_oxygens_on_Si": 0.06, "share_of_its_oxygens_on_Hf": 0.72}}, "Si_O_Si_bridges": 48, "oxygens_on_one_Si": 1, "O_O_bonds": 0}, "structure_from_the_learned_potentials": {"cell_angstrom": [10.5, 10.5, 29.0], "elements": "O O O O Si O Si O O O O O Si O O Si Si Si O Si Si O O O Si O Si O O Si O O O Si O O O O O Si Si O O Si O O O O O Si Si O O O O O O Si Si O Si O O O Si Si O O Si O O Si O Hf Hf O O O O O O O O O O O O Hf O O Hf Hf O O O Hf Hf O O Hf O Hf Hf O Hf Hf Hf Hf O O Hf O Hf O O O O O O O O O O Hf O O O O Hf Hf Hf Hf O O O O Hf O Hf O O Hf O O Nb O Nb Na O Nb O O O O Na Na O O Na Nb O O O O", "tags": "01001111001000010100011011110001001000001110110010001011111100011010110121211222221112211222122211121112112111222212111121112122211212222221211111111111111111111111", "positions_angstrom": [[7.958, 3.794, 7.666], [6.13, 8.503, 10.059], [5.118, 6.359, 5.366], [9.864, 5.05, 6.115], [2.942, 9.578, 9.685], [0.975, 2.813, 9.888], [3.467, 4.264, 11.002], [6.376, 10.125, 12.121], [9.252, 0.925, 7.817], [0.346, 1.408, 5.684], [4.954, 4.268, 11.605], [6.62, 9.999, 7.68], [1.799, 3.466, 8.628], [5.679, 4.941, 7.454], [5.818, 0.955, 5.507], [0.186, 7.753, 12.057], [1.825, 1.175, 6.362], [6.013, 8.584, 11.693], [1.164, 7.209, 6.573], [4.845, 2.131, 6.057], [5.746, 4.946, 5.822], [6.519, 3.707, 9.712], [6.652, 2.284, 11.851], [1.703, 10.051, 6.367], [1.755, 1.851, 10.985], [4.612, 8.18, 12.339], [8.091, 6.39, 11.783], [7.502, 4.877, 11.944], [5.318, 7.782, 7.695], [0.31, 5.913, 7.147], [3.46, 8.271, 6.021], [2.759, 2.947, 11.672], [8.858, 8.914, 8.846], [5.643, 9.071, 8.629], [2.984, 8.311, 10.663], [2.117, 8.838, 8.446], [7.311, 4.863, 5.357], [4.976, 3.59, 5.305], [1.847, 2.175, 7.65], [2.095, 8.552, 6.847], [9.394, 7.494, 9.411], [10.262, 9.268, 12.476], [7.614, 0.586, 9.967], [9.296, 1.217, 6.188], [9.533, 6.66, 12.525], [3.201, 4.015, 9.352], [4.357, 10.012, 8.947], [9.771, 6.56, 8.172], [8.262, 6.652, 10.193], [6.4, 3.652, 8.139], [5.002, 7.804, 6.095], [8.697, 2.614, 5.612], [0.154, 7.679, 10.415], [8.28, 0.032, 5.638], [10.135, 0.17, 10.202], [8.724, 0.859, 12.335], [3.03, 5.827, 11.163], [8.917, 0.03, 9.13], [7.308, 0.844, 11.563], [1.644, 7.512, 12.639], [6.719, 10.214, 6.042], [3.318, 1.574, 5.784], [5.481, 2.404, 7.568], [0.796, 1.297, 12.188], [10.109, 0.229, 11.831], [8.514, 4.124, 6.169], [2.417, 0.511, 10.291], [6.064, 8.851, 5.418], [6.456, 3.792, 11.314], [7.088, 7.539, 12.325], [1.253, 4.799, 7.879], [3.198, 7.254, 12.118], [6.225, 2.428, 21.871], [8.772, 9.432, 19.607], [7.689, 2.426, 23.264], [2.128, 5.76, 17.983], [7.553, 4.224, 19.899], [0.972, 5.929, 21.874], [0.972, 9.433, 21.871], [0.974, 2.432, 21.88], [8.947, 9.442, 21.673], [3.736, 7.682, 23.63], [7.504, 0.752, 19.889], [2.207, 9.55, 17.796], [1.461, 3.876, 16.197], [6.542, 4.174, 23.693], [3.699, 9.443, 21.674], [0.851, 0.546, 18.263], [2.301, 4.086, 19.748], [3.734, 4.18, 23.64], [5.112, 7.677, 22.164], [7.694, 5.926, 23.262], [4.822, 5.863, 18.038], [1.297, 7.681, 23.683], [8.95, 2.43, 21.681], [5.106, 0.679, 22.163], [6.121, 4.213, 18.47], [4.845, 0.756, 19.918], [3.0, 1.784, 15.117], [10.356, 0.682, 22.166], [2.334, 0.593, 19.815], [6.12, 7.507, 17.896], [3.544, 9.39, 19.442], [6.547, 7.677, 23.689], [3.428, 5.954, 19.557], [6.191, 0.736, 18.257], [7.694, 9.43, 23.26], [3.404, 2.341, 19.609], [8.063, 10.295, 17.788], [7.349, 2.582, 17.978], [2.444, 5.929, 23.26], [6.221, 9.428, 21.874], [2.443, 2.43, 23.268], [8.982, 4.181, 23.637], [10.09, 4.195, 20.0], [1.29, 0.679, 23.692], [10.117, 0.669, 19.94], [4.64, 2.59, 17.897], [4.826, 7.644, 19.947], [8.429, 10.386, 15.054], [8.981, 0.678, 23.638], [9.932, 7.654, 20.135], [2.073, 2.249, 17.958], [8.777, 6.022, 19.514], [6.539, 0.679, 23.689], [2.533, 7.344, 16.061], [3.732, 0.682, 23.636], [1.293, 4.183, 23.695], [10.359, 7.682, 22.161], [8.684, 2.477, 19.614], [1.234, 7.604, 17.625], [10.358, 4.178, 22.169], [7.535, 7.822, 19.356], [8.949, 5.932, 21.677], [8.986, 7.683, 23.63], [3.701, 5.927, 21.677], [2.443, 9.434, 23.258], [3.699, 2.434, 21.682], [5.106, 4.175, 22.168], [10.135, 5.913, 17.99], [6.223, 5.925, 21.878], [0.828, 4.185, 18.279], [4.844, 4.155, 20.042], [6.516, 1.11, 16.228], [9.169, 9.196, 16.322], [2.325, 7.713, 19.5], [8.414, 1.577, 16.297], [8.868, 5.948, 16.061], [7.344, 5.731, 17.882], [3.906, 6.368, 15.386], [5.194, 9.425, 18.028], [10.293, 0.566, 16.444], [4.226, 4.494, 15.701], [8.792, 2.911, 15.223], [3.067, 6.532, 9.023], [6.154, 9.628, 15.12], [7.702, 8.055, 16.564], [5.345, 7.407, 15.842], [0.609, 2.106, 14.694], [3.124, 3.022, 16.329], [9.916, 2.517, 17.987], [10.44, 7.892, 15.918], [3.628, 6.403, 13.55], [10.227, 9.131, 18.147]]}, "structure_after_r2SCAN": {"cell_angstrom": [10.5, 10.5, 29.0], "elements": "O O O O Si O Si O O O O O Si O O Si Si Si O Si Si O O O Si O Si O O Si O O O Si O O O O O Si Si O O Si O O O O O Si Si O O O O O O Si Si O Si O O O Si Si O O Si O O Si O Hf Hf O O O O O O O O O O O O Hf O O Hf Hf O O O Hf Hf O O Hf O Hf Hf O Hf Hf Hf Hf O O Hf O Hf O O O O O O O O O O Hf O O O O Hf Hf Hf Hf O O O O Hf O Hf O O Hf O O Nb O Nb Na O Nb O O O O Na Na O O Na Nb O O O O", "tags": "01001111001000010100011011110001001000001110110010001011111100011010110121211222221112211222122211121112112111222212111121112122211212222221211111111111111111111111", "positions_angstrom": [[7.958, 3.794, 7.666], [6.123, 8.472, 10.04], [5.118, 6.359, 5.366], [9.864, 5.05, 6.115], [2.942, 9.579, 9.699], [0.963, 2.82, 9.878], [3.462, 4.263, 10.979], [6.355, 10.103, 12.068], [9.252, 0.925, 7.817], [0.346, 1.408, 5.684], [4.954, 4.277, 11.557], [6.62, 9.999, 7.68], [1.799, 3.466, 8.628], [5.679, 4.941, 7.454], [5.818, 0.955, 5.507], [0.188, 7.73, 12.058], [1.825, 1.175, 6.362], [5.999, 8.556, 11.682], [1.164, 7.209, 6.573], [4.845, 2.131, 6.057], [5.746, 4.946, 5.822], [6.53, 3.692, 9.704], [6.626, 2.262, 11.833], [1.703, 10.051, 6.367], [1.75, 1.854, 10.976], [4.613, 8.118, 12.326], [8.091, 6.371, 11.769], [7.502, 4.858, 11.93], [5.318, 7.782, 7.695], [0.31, 5.913, 7.147], [3.46, 8.271, 6.021], [2.754, 2.952, 11.648], [8.858, 8.914, 8.846], [5.643, 9.071, 8.629], [2.988, 8.324, 10.67], [2.117, 8.838, 8.446], [7.311, 4.863, 5.357], [4.976, 3.59, 5.305], [1.847, 2.175, 7.65], [2.095, 8.552, 6.847], [9.39, 7.491, 9.417], [10.273, 9.253, 12.447], [7.608, 0.584, 9.95], [9.296, 1.217, 6.188], [9.53, 6.636, 12.497], [3.213, 3.989, 9.321], [4.357, 10.012, 8.947], [9.771, 6.56, 8.172], [8.256, 6.634, 10.175], [6.4, 3.652, 8.139], [5.002, 7.804, 6.095], [8.697, 2.614, 5.612], [0.151, 7.667, 10.409], [8.28, 0.032, 5.638], [10.15, 0.165, 10.181], [8.725, 0.852, 12.289], [3.014, 5.823, 11.08], [8.916, 0.028, 9.138], [7.295, 0.825, 11.558], [1.642, 7.473, 12.623], [6.719, 10.214, 6.042], [3.318, 1.574, 5.784], [5.481, 2.404, 7.568], [0.792, 1.286, 12.163], [10.11, 0.212, 11.814], [8.514, 4.124, 6.169], [2.418, 0.53, 10.257], [6.064, 8.851, 5.418], [6.452, 3.774, 11.313], [7.095, 7.528, 12.294], [1.253, 4.799, 7.879], [3.198, 7.189, 12.133], [6.068, 2.195, 21.62], [8.642, 9.204, 19.367], [7.533, 2.193, 23.013], [1.968, 5.529, 17.734], [7.391, 3.99, 19.658], [0.815, 5.696, 21.623], [0.816, 9.2, 21.62], [0.818, 2.199, 21.63], [8.791, 9.209, 21.422], [3.579, 7.449, 23.379], [7.345, 0.524, 19.653], [2.083, 9.339, 17.56], [1.349, 3.648, 15.955], [6.385, 3.941, 23.442], [3.542, 9.21, 21.424], [0.716, 0.31, 18.03], [2.144, 3.85, 19.494], [3.578, 3.947, 23.39], [4.955, 7.444, 21.913], [7.538, 5.692, 23.012], [4.632, 5.642, 17.728], [1.14, 7.448, 23.432], [8.794, 2.196, 21.431], [4.949, 0.446, 21.912], [5.975, 3.979, 18.227], [4.689, 0.524, 19.656], [2.857, 1.544, 14.86], [10.199, 0.449, 21.915], [2.177, 0.362, 19.58], [5.975, 7.279, 17.73], [3.403, 9.175, 19.193], [6.391, 7.444, 23.438], [3.273, 5.712, 19.307], [6.059, 0.504, 18.024], [7.538, 9.197, 23.009], [3.25, 2.107, 19.368], [7.96, 10.1, 17.551], [7.199, 2.359, 17.742], [2.288, 5.696, 23.009], [6.065, 9.195, 21.623], [2.286, 2.197, 23.017], [8.825, 3.948, 23.386], [9.935, 3.954, 19.739], [1.134, 0.446, 23.441], [9.966, 0.452, 19.688], [4.484, 2.365, 17.644], [4.698, 7.398, 19.662], [8.284, 10.131, 14.812], [8.825, 0.445, 23.387], [9.804, 7.415, 19.867], [1.922, 2.009, 17.711], [8.635, 5.792, 19.278], [6.382, 0.446, 23.438], [2.489, 7.19, 15.92], [3.576, 0.449, 23.386], [1.137, 3.95, 23.444], [10.203, 7.449, 21.91], [8.534, 2.246, 19.374], [1.09, 7.386, 17.411], [10.202, 3.945, 21.918], [7.402, 7.599, 19.144], [8.792, 5.698, 21.426], [8.83, 7.45, 23.379], [3.545, 5.694, 21.426], [2.286, 9.2, 23.007], [3.542, 2.201, 21.431], [4.95, 3.942, 21.917], [9.98, 5.673, 17.742], [6.066, 5.692, 21.627], [0.683, 3.956, 18.032], [4.686, 3.942, 19.776], [6.391, 0.884, 15.996], [9.05, 8.982, 16.086], [2.196, 7.487, 19.253], [8.29, 1.359, 16.089], [8.703, 5.772, 15.86], [7.182, 5.51, 17.661], [3.838, 6.128, 15.332], [5.068, 9.203, 17.768], [10.162, 0.345, 16.183], [4.122, 4.221, 15.456], [8.661, 2.655, 14.962], [3.192, 6.575, 9.01], [6.006, 9.361, 15.049], [7.6, 7.845, 16.39], [5.298, 7.159, 15.652], [0.457, 1.97, 14.589], [3.002, 2.766, 16.087], [9.744, 2.282, 17.714], [10.329, 7.674, 15.675], [3.606, 6.257, 13.466], [10.108, 8.917, 17.907]]}, "run_times": ["melt and quench of 2 cells with the learned potential PET-MAD, 64 runs (164 atoms): 2,143 to 8,063 s each on 4 vCPUs (AMD EPYC, Intel Xeon).", "r²SCAN relaxation, 127 runs (164 atoms): 98 to 1,112 s each on 16 vCPUs (AMD EPYC, Intel Xeon).", "HSE06 single point, 3 runs (164 atoms): 463 to 929 s each on 16 vCPUs (AMD EPYC, Intel Xeon)."]}